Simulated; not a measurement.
{"formula": "Ag2S", "space_group": "Cmcm", "property": "elastic stiffness", "method": {"name": "r²SCAN, from the stresses under strains of about 1% with the atoms relaxed, at 0 K", "program": "dft", "known_error": "In our tests of r²SCAN on semiconductors and insulators without moments, the bulk modulus was typically 6% from the measured one (167 crystals), and the shear modulus 4%, mostly too high (57)."}, "notes": ["The constants are the independent ones, in Voigt's notation, with x along a and y in the plane of a and b.", "The first three moduli are a polycrystal's, as Hill's means of Reuss's and Voigt's bounds, and they give the sound speeds and the Debye temperature. The hydrostatic bulk modulus is a single crystal's, in the limit of zero pressure. The minimum conductivity is Cahill's estimate of what vibrations alone would carry in the same solid fully disordered, at high temperature, and isn't the crystal's.", "An elastically stable crystal can still have unstable vibrations.", "The remaining notes are on the crystal's structure and ground state.", "r²SCAN puts Cu's and Ag's filled d levels too high, so such a compound's gap is typically 0.6 to 1.1 eV too narrow, and can close."], "caution": "Some of these results are doubtful; see the notes after them.", "values": {"bulk_modulus_GPa": 34.8, "shear_modulus_GPa": 9.3, "young_modulus_GPa": 25.6, "poisson_ratio": 0.38, "elastically_stable": true, "elastic_constants_GPa": {"C11": 118, "C12": 55.9, "C13": 31.8, "C22": 49.8, "C23": 18.2, "C33": 29.7, "C44": 5.3, "C55": 8.4, "C66": 8.5}, "density_g_per_cm3": 6.73, "hydrostatic_bulk_modulus_GPa": 24.2, "bulk_modulus_bounds_GPa": [24.2, 45.5], "shear_modulus_bounds_GPa": [8.0, 10.5], "universal_anisotropy_index": 2.4, "bulk_over_shear_modulus": 3.75, "young_moduli_along_x_y_z_GPa": [49.5, 22.8, 20.7], "linear_compressibilities_along_x_y_z_per_TPa": [-8.79, 18.3, 31.9], "longitudinal_sound_speed_km_per_s": 2.65, "transverse_sound_speed_km_per_s": 1.17, "mean_sound_speed_km_per_s": 1.33, "debye_temperature_K": 144, "minimum_lattice_thermal_conductivity_W_per_m_K": 0.37}, "measured": ["Measured on Ag2S (α, monoclinic, P21/c): Debye temperature 70 K.", "Measured on Ag2S (P21/c): density 7.32 g/cm³ (293 K).", "Measured on Ag2S (β, acanthite, P21/c): density 7.326 g/cm³.", "Measured on Ag2S (acanthite, P21/c): density 7.3 g/cm³ (specific gravity)."], "structure": {"cell": {"a": 4.759, "b": 6.964, "c": 7.379}, "sites": [["Ag", "4a", 0, 0, 0], ["Ag", "4c", 0, 0.3872, 0.25], ["S", "4c", 0, 0.7751, 0.25]], "relaxed_in": "r²SCAN", "starting_structure": "a measured one from the Crystallography Open Database"}, "ground_state": {"method": "r²SCAN", "program": "dft", "energy_above_hull_meV_per_atom": 0, "magnetic_order": "none"}, "notes_on_the_results": {"notes": ["The crystal is so anisotropic that its polycrystal's bulk modulus, and what follows from that, is only a rough guide.", "The remaining notes are on the crystal's structure and ground state.", "Its volume ends 8% larger than in the measured structure from which it began, which is beyond the usual error.", "The crystal's relaxation began in space group P2_1/c with 12 atoms in the primitive cell, and ended within 0.03 Å of the higher symmetry of space group Cmcm.", "Only estimates put some other structures of this formula higher, so one may still be lower. They rest partly on a stored DFT result in the DFT code's r²SCAN+rVV10, shifted by a fit to the scale of the DFT code's r²SCAN, and partly on a structure that a learned potential relaxed, and DFT didn't."]}, "run_times": {"this_property": ["r²SCAN relaxation in a fixed cell for the elastic constants, 7 runs (6 atoms, 144 k-points): from 6 s (1 step) to 21 s (4 steps) on 4 vCPUs (AMD EPYC), summing to 1.9 min."]}}